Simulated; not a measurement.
{"formula": "Pr2Pd2O5", "space_group": "P4_2/m", "property": "band gap", "method": {"name": "HSE06, without phonons or spin–orbit coupling", "program": "our DFT code", "known_error": "We have no test on such crystals, and in our tests on nine compounds of Pd, Pt or Ir without moments, none an oxide, fluoride or chloride, HSE06 missed the measured gap by 0.3 eV on average, either way."}, "notes": ["If this gap lies between the filled and the empty d levels of Pd, excitations within that shell can absorb light far below it.", "Real 4f levels can lie within the gap, and absorb light below it.", "The remaining notes are on the crystal's structure and ground state.", "Pr is calculated as trivalent, with its 4f electrons held in the core, so their moment and levels are left out. Its PAW file is pslibrary's, regenerated with an added f projector that was set by agreement with VASP.", "Pr's filled 4f level can really lie above the anions' bands, and narrow the gap greatly. Pr₂O₃'s measured optical gap is 3.9 eV (quoted by Boust et al., arXiv:2110.00400), while in our test HSE06 gave 5.3 with Pr's 4f shell frozen."], "structure": {"cell": {"a": 6.655, "c": 5.603}, "sites": [["Pr", "4j", 0.108, 0.2621, 0], ["Pd", "4j", 0.4042, 0.6921, 0], ["O", "2e", 0, 0, 0.25], ["O", "8k", 0.1988, 0.5954, 0.2417]], "relaxed_in": "r²SCAN", "starting_structure": "a guess, made by putting other elements into another crystal's structure, and relaxing or resizing it with learned potentials"}, "values": {"band_gap_eV": 2.88, "gap_type": "indirect", "valence_top_at": "X", "conduction_bottom_at": "Γ", "least_direct_gap_eV": 2.98, "least_direct_gap_at": "Γ"}, "ground_state": {"method": "r²SCAN", "program": "our DFT code", "energy_above_hull_meV_per_atom": 0, "band_gap_eV": 1.48, "magnetic_order_without_4f_moments": "none"}, "run_times": {"this_property": ["Our DFT code, HSE06 single point with band energies (18 atoms, 54 k-points, bands at 6 k-points): 5.3 min on 16 vCPUs (Intel Xeon)."]}}